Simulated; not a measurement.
{"formula": "BeSnSb2", "space_group": "I-42d", "property": "band gap", "method": {"name": "HSE06, without phonons or spin–orbit coupling, but for the values that name the coupling", "program": "dft"}, "notes": ["HSE06's band edges were sought on its k-mesh, at points where the ground state's bands lie at or near their edges, and where its own levels pointed to a narrower gap. So a place that symmetry doesn't fix is usually taken from those bands, and is only rough.", "The change that spin–orbit coupling makes to the gap is from HSE06 made self-consistent with it.", "The gap with the coupling is the one to compare with measurement.", "In our tests on 16 gaps under 4 eV, HSE06 with the coupling was 0.2 eV narrower than measured on average, and it can be 1 eV narrower in an ionic crystal.", "Coordinates of k are in the reciprocal axes of the conventional cell."], "structure": {"cell": {"a": 6.052, "c": 12.144}, "sites": [["Be", "4a", 0, 0, 0], ["Sn", "4b", 0, 0, 0.5], ["Sb", "8d", 0.1979, 0.25, 0.125]], "relaxed_in": "r²SCAN+rVV10", "starting_structure": "a calculated one, made by putting other elements into a structure from the Materials Project or the Crystallography Open Database and relaxing it with the learned potential PET-OMat"}, "values": {"band_gap_eV": 0.56, "gap_type": "indirect", "valence_top_at": "Γ", "conduction_bottom_at": "near k = (0, 0, 0.78)", "least_direct_gap_eV": 0.79, "least_direct_gap_at": "Γ", "band_gap_with_spin_orbit_eV": 0.33, "least_direct_gap_with_spin_orbit_eV": 0.55}, "ground_state": {"method": "r²SCAN+rVV10", "program": "dft", "energy_above_hull_meV_per_atom": 0, "band_gap_eV": 0.23, "band_gap_with_spin_orbit_eV": 0.0, "magnetic_order": "none"}, "notes_on_the_results": {"on_the_method": {"known_error": "In our tests on 27 semiconductors to which it gave under 1 eV, HSE06 missed the measured gap by 0.2 eV on average."}}, "run_times": {"this_property": ["HSE06 single point with band energies, 2 runs (8 atoms, 75 k-points): 31 s (bands at 2 k-points) and 36 s (bands at 3 k-points) on 16 vCPUs (AMD EPYC).", "HSE06+SOC single point with band energies, 2 runs (8 atoms, 75 k-points): 3.2 min (bands at 1 k-point) and 3.4 min (bands at 3 k-points) on 16 vCPUs (AMD EPYC).", "Together these used 2.0 vCPU-hours."]}}